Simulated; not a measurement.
{"formula": "VSbS4", "space_group": "C2/m", "property": "effective masses", "method": {"name": "r²SCAN+rVV10 without spin–orbit coupling or phonons, as the bare bands' conductivity masses, averaged over each edge's carriers at 300 K", "program": "The DFT code and BoltzTraP2 26.3.1", "known_error": "We have no test on magnets, whose masses depend strongly on the functional."}, "notes": ["The layers lie in the bc plane.", "A carrier's mass is the harmonic mean over directions.", "The distance to the next band is the least at one k-point, among the states within 0.1 eV of the edge.", "The moments are held in their order, which a real crystal may have lost at 300 K. Another order, even of nearly the same energy, can halve or double a heavy mass.", "Values are capped at 50 mₑ. A heavier mass is only rough, and the interpolation's noise can make it far too light.", "The remaining notes are on the crystal's structure and ground state.", "Without a U, the gap in r²SCAN+rVV10 of a compound with moments on an open d shell can be several times too narrow.", "r²SCAN+rVV10 can choose the wrong magnetic order, or give one to a crystal that really has none."], "caution": "Some of these results are doubtful; see the notes after them.", "structure": {"cell": {"a": 13.086, "b": 3.503, "c": 6.252, "beta": 117.8}, "sites": [["V", "2a", 0, 0, 0], ["Sb", "2d", 0, 0.5, 0.5], ["S", "4i", 0.1236, 0, 0.8055], ["S", "4i", 0.3832, 0, 0.7258]], "relaxed_in": "r²SCAN+rVV10", "starting_structure": "a calculated one from the Alexandria database"}, "values": {"electron_mass_mₑ": 0.96, "electron_masses_by_direction_mₑ": {"along b": 0.4, "at 28° from [101]": 1.6, "at 14° from [10−1]": "over 50"}, "electron_mass_within_layers_mₑ": 0.76, "electron_density_of_states_mass_mₑ": 2.6, "effective_density_of_conduction_states_at_300_K_per_cm3": 1e+20, "distance_to_the_next_conduction_band_of_its_spin_eV": 0.2, "hole_mass_mₑ": 1.7, "hole_masses_by_direction_mₑ": {"along c": 0.82, "along b": 2.2, "normal to the bc plane": 12}, "hole_mass_within_layers_mₑ": 1.2, "hole_density_of_states_mass_mₑ": 5.6, "effective_density_of_valence_states_at_300_K_per_cm3": 3.3e+20, "distance_to_the_next_valence_band_of_its_spin_eV": 0.04}, "ground_state": {"method": "r²SCAN+rVV10", "program": "dft", "energy_above_hull_meV_per_atom": 23, "magnetic_order": "antiferromagnetic"}, "notes_on_the_results": {"notes": ["Electrons: 0.40 mₑ along b, 1.64 at 28° from [101] and 110 at 14° from [10−1], with a harmonic mean of 0.96. Within the layers the mass runs from 0.40 mₑ along b to 6.80 along c, with a harmonic mean of 0.76. Their density-of-states mass, with all bands and valleys, is 2.56 mₑ. At the edge's own wavevector, the next band of its spin lies 0.28 eV higher. Among the states within 0.1 eV of the edge, that vertical distance falls to about 0.20 eV.", "The gap of these bands, 0.60 eV, is well under HSE06's, 1.21, but HSE06 can overstate the gaps of such compounds, so either may be the nearer.", "The real crystal may be a metal, without these band edges.", "The magnetic cell is twice as large as the crystal's primitive cell. That folds the bands, so the next band can be the same one, brought from another wavevector."]}, "run_times": {"this_property": ["r²SCAN+rVV10 single point with band energies, 6 runs (12 atoms, 180 k-points, spin-polarised): from 14 s (bands at 1 k-point) to 32 s (bands at 320 k-points) on 16 vCPUs (AMD EPYC), summing to 2.5 min.", "BoltzTraP2, band interpolation and Boltzmann transport (12 atoms, 12 bands, 654 irreducible k-points): 10 s on 4 vCPUs (AMD EPYC).", "Together these used 41 vCPU-minutes."]}}